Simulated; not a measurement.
{"formula": "YAg", "space_group": "Pm-3m", "property": "Bader charges", "method": {"name": "r²SCAN, with Bader's analysis of the density", "program": "our DFT code", "known_error": "In our tests on over 100 crystals, our DFT code's and VASP's mean charges of an element differed by 0.01 e in the median, and by about 0.3 e at most, in perchlorates, where our DFT code's match a calculation with all the electrons."}, "notes": ["A Bader charge is not an oxidation state: in a salt it's usually smaller, and in an alloy it also counts how the atoms share the space.", "Our own script averages the atoms' charges, and gives any maximum of the density on a bond between two like atoms of a non-metal or metalloid to those atoms.", "Electrons between the atoms, as in an electride, count as an atom's unless the density has a maximum there."], "caution": "The crystal's structure or ground state is in some doubt; see the notes after the results.", "values": {"mean_charges_e": {"Y": 1.59, "Ag": -1.59}, "mean_basin_volumes_Å3": {"Y": 17.2, "Ag": 30.4}}, "structure": {"cell": {"a": 3.625}, "sites": [["Y", "1a", 0, 0, 0], ["Ag", "1b", 0.5, 0.5, 0.5]], "relaxed_in": "r²SCAN", "starting_structure": "a calculated one from the Alexandria database"}, "ground_state": {"method": "r²SCAN", "program": "our DFT code", "energy_above_hull_meV_per_atom": 0, "magnetic_order": "none"}, "notes_on_the_results": {"notes": ["The remaining notes are on the crystal's structure and ground state.", "The crystal's relaxation began in space group P2_1/m with 4 atoms in the primitive cell, and ended within 0.03 Å of the higher symmetry of space group Pm-3m.", "Learned potentials relaxed some other structures of this formula and put them higher, and DFT didn't calculate them, so one may still be lower."]}, "run_times": {"this_property": ["Our DFT code, r²SCAN single point with Bader charges (2 atoms, 4,394 k-points): 6 s on 4 vCPUs (Intel Xeon)."]}}